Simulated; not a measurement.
{"formula": "Sc3MnC3", "space_group": "Cmcm", "property": "relaxed structure and formation energy", "method": {"name": "r²SCAN", "program": "dft", "known_error": "On magnetic metals in our tests, it missed measured formation enthalpies by 0.08 eV per atom and volumes by 2% on average. Its competing phases and elements may have used one too. Put on one zero, their energies agreed within 0.13 meV per atom in nine of ten, but about one magnetic run in fifty ended in another state."}, "notes": ["A learned potential took the relaxation's first steps, and DFT finished it. No distortion of lower symmetry was looked for, except any that an order of spins or orbitals brings, so the crystal may be unstable against one.", "The hull is built from a list of measured and predicted phases of these elements, in the same method. Most of those were relaxed by a learned potential and then loosely by DFT, which in a few left the potential's cell as it was.", "In our tests the cohesive energies of 22 transition metals missed by 0.4 eV per atom on average, and a compound carries its elements' errors in proportion.", "The states at the Fermi level are averaged over about 0.1 eV.", "A label such as Sc1 counts that element's sites, in the structure's order.", "The formation energy is relative to hcp Sc (ferromagnetic in r²SCAN, unlike the real metal; the moments lower that metal by about 40 meV per Sc atom), antiferromagnetic δ-Mn (lower in r²SCAN than its usual form) and graphite.", "Our list of phases has no other structure of this formula, so none was compared.", "r²SCAN can give a metal moments that are too large, or that the real one lacks, and can choose the wrong order."], "structure": {"cell": {"a": 8.112, "b": 9.675, "c": 4.7}, "sites": [["Sc", "4c", 0, 0.1085, 0.25], ["Sc", "8g", 0.2191, 0.3806, 0.25], ["Mn", "4c", 0, 0.6924, 0.25], ["C", "4c", 0, 0.8787, 0.25], ["C", "8g", 0.2066, 0.6235, 0.25]], "relaxed_in": "r²SCAN", "before_relaxation": {"source": "a calculated one, made by putting other elements into a structure from the Materials Project or the Crystallography Open Database and relaxing it with the learned potential PET-OMat", "space_group": "Cmcm", "cell": {"a": 8.072, "b": 9.715, "c": 4.699}, "sites": [["Sc", "4c", 0, 0.1084, 0.25], ["Sc", "8g", 0.2164, 0.3809, 0.25], ["Mn", "4c", 0, 0.6942, 0.25], ["C", "4c", 0, 0.8787, 0.25], ["C", "8g", 0.2057, 0.625, 0.25]]}}, "values": {"formation_energy_eV_per_atom": -0.521, "energy_above_hull_meV_per_atom": 25, "cohesive_energy_eV_per_atom": 5.97, "band_gap_eV": 0.0, "states_at_fermi_level_per_eV_per_atom": 0.56, "unenhanced_sommerfeld_coefficient_mJ_per_K2_per_mol_of_atoms": 1.32, "density_g_per_cm3": 4.07, "volume_Å3_per_atom": 13.18, "magnetic_order": "antiferromagnetic", "kind_of_order_is_decided_in_this_method": true, "net_moment_μB_per_formula_unit": 0.0, "dimensions_of_bonding": 3, "is_polar": false, "nearest_neighbours_Å": {"Mn–C": 1.8, "Sc–C": 2.22}, "neighbours": {"Sc1": "5 C (1 at 2.22, 2 at 2.35 and 2 at 2.38 Å), 2 Mn at 3.04 Å and 10 Sc at 3.15 to 3.28 Å", "Sc2": "5 C (1 at 2.28, 3 at 2.35 and 1 at 2.56 Å), 3 Mn (1 at 2.92 and 2 at 3.03 Å) and 9 Sc at 3.17 to 3.56 Å [1 more Mn at 3.50 Å]", "Mn": "3 C at 1.80 Å and 8 Sc (2 at 2.92, 4 at 3.03 and 2 at 3.04 Å) [MnC₃ trigonal plane]", "C1": "1 Mn at 1.80 Å and 5 Sc (1 at 2.22, 2 at 2.28 and 2 at 2.35 Å)", "C2": "1 Mn at 1.80 Å and 5 Sc (3 at 2.35, 1 at 2.38 and 1 at 2.56 Å)"}, "lowest_mixture_of_other_formulas": [{"formula": "Sc3MnC4", "space_group": "Immm", "share_of_atoms": 0.49, "formation_energy_eV_per_atom": -0.554, "structure_is_by_analogy": true}, {"formula": "Sc4C3", "space_group": "I-43d", "share_of_atoms": 0.429, "formation_energy_eV_per_atom": -0.641, "structure_is_from": "the Materials Project"}, {"formula": "Mn", "share_of_atoms": 0.082}], "energy_above_that_mixture_meV_per_atom": 25}, "notes_on_the_results": {"notes": ["Through its 5 C, Sc1 shares edges with 8 Sc, and corners with 4 Sc (Sc–C–Sc 80 to 174°) and 5 Mn. Through its 5 C, Sc2 shares edges with 7 Sc and 1 Mn, and corners with 6 Sc (Sc–C–Sc 80 to 179°) and 3 Mn. Through its 3 C, Mn shares edges with 2 Sc, and corners with 11 Sc.", "The relaxed crystal is itself among the listed phases, one from Alexandria."]}, "run_times": {"relaxation_and_ground_state": ["The learned potential PET-OMat, first guess at the structure, which DFT may not use (14 atoms): 18 s on 4 vCPUs (AMD EPYC).", "r²SCAN single point, 2 runs (14 atoms): 16 s (54 k-points, spin-polarised) and 17 s (250 k-points, light settings) on 4 vCPUs (AMD EPYC).", "r²SCAN single point, 20 runs (spin-polarised): from 9 s (14 atoms, 200 k-points, light settings) to 66 s (28 atoms, 120 k-points, light settings) on 16 vCPUs (AMD EPYC), summing to 7.4 min.", "r²SCAN relaxation, 5 runs (14 atoms, spin-polarised): from 19 s (200 k-points, 5 steps) to 44 s (200 k-points, 7 steps) on 16 vCPUs (AMD EPYC), summing to 2.9 min.", "r²SCAN single point, 2 runs (28 atoms, spin-polarised, light settings): 24 s (144 k-points) and 27 s (100 k-points) on 16 vCPUs (AMD EPYC).", "r²SCAN single point with band energies (14 atoms, 512 k-points, bands at 222 k-points, spin-polarised): 53 s on 16 vCPUs (AMD EPYC).", "Together these used 3.3 vCPU-hours."]}}